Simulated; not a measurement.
{"property": "migration barrier, by several methods", "host": "AlN", "host_structure": "wurtzite", "defect": "interstitial H", "charge": -1, "unpaired_electrons": 0, "definition": "The highest point of the lowest path that was found on which the guest can travel without end in at least one direction, counted from the defect's lowest form (a form is a relaxed local minimum), at a fixed charge and spin. As for diffusion in equilibrium, the path needn't pass through that form, though a guest that starts there has to get out of it first. The guest may take a host atom's site while that atom stays beside it (within 3.3 Å for the lowest form, unless the path has a lower one, and about 4.7 Å on the way, or 0.3 Å more in the larger cell). It leaves out the energy to form the defect, and any trapping at others. That path is r²SCAN's, for travel along [0 0 1]. A rough first look in r²SCAN tried the charges +1 and −1. This one was taken as the lowest of those over part of the gap. It needn't be the stable one at a given Fermi level.", "in_every_method": "The structures are r²SCAN's, in fixed supercells on the host's r²SCAN lattice, and the other methods' values are at those. A method shares the doubts of those that it builds on. There is no zero-point, thermal or spin–orbit term, and the two functionals have no added dispersion term. The values are for supercells with no spin polarisation, and a state with opposite moments on two parts of the defect can be lower. A charged cell has a uniform background, and no correction, which would nearly cancel in a barrier.", "check_against_measurements": "Only the two functionals were set against measurements of anything like this defect. The search can miss a lower form or path, which no later method would mend, and a measured barrier can include trapping or be along a harder direction.", "methods": [{"method": "r²SCAN", "program": "dft", "how": "Plane-wave PAW DFT, on the host's r²SCAN lattice, with the supercell fixed and all atoms free. Forms were relaxed from many starts and joined by climbing-image elastic bands, in r²SCAN at 420 eV, in 96 sites with one mean-value k-point. The search then went on from its low forms and hops in 300 sites with the Γ point. In all it took 37 relaxations and 17 bands in r²SCAN. r²SCAN's barrier is from single points on the deciding structures, at 520 eV with one mean-value k-point. Those runs were made earlier, and aren't among the times below.", "known_error": "It missed 10 loosely measured barriers of interstitials, most in nitrides, by 0.43 eV on average (at worst 1.15 too low).", "barrier_eV": 1.89}, {"method": "HSE06", "program": "dft", "how": "r²SCAN's value, plus the change from r²SCAN to HSE06 in self-consistent single points, in 96 sites at 520 eV with one mean-value k-point.", "known_error": "With its own structures it did about as well as r²SCAN on those.", "barrier_eV": 1.84}, {"method": "RPA+ on r²SCAN's orbitals", "program": "dft", "how": "r²SCAN's value, plus the change from r²SCAN to exact exchange with random-phase correlation and a local short-range correction, evaluated once on r²SCAN's orbitals. That is for the whole cell of 96 sites at 500 eV, without the cores' correlation, at the one k-point (½, ½, 0).", "known_error": "It wasn't checked on this sort of defect, and was no nearer than r²SCAN to other guests' measured barriers. Another k-point moved its change by up to 0.24 eV in a test with a small gap, and by 0.03 or less in four others.", "barrier_eV": 1.87, "each_run_with_its_scf": ["7.7 minutes on 32 vCPUs, with 16 GiB", "6.9 minutes on 32 vCPUs, with 16 GiB"]}, {"method": "RPA+ on HSE06's orbitals", "program": "dft", "how": "HSE06's value, plus the change from HSE06 to exact exchange with random-phase correlation and a local short-range correction, evaluated once on HSE06's orbitals. That is for the whole cell of 96 sites at 500 eV, without the cores' correlation, at the one k-point (½, ½, 0).", "known_error": "It wasn't checked on this sort of defect, and was no nearer than r²SCAN to other guests' measured barriers. Other k-points moved its change by up to 0.05 eV in five hops in Si and Ge.", "barrier_eV": 1.88, "each_run_with_its_scf": ["11.4 minutes on 32 vCPUs, with 21 GiB", "9.2 minutes on 32 vCPUs, with 21 GiB"]}, {"method": "CCSD(T) embedded in RPA+", "program": "dft", "how": "The value in RPA+ on HSE06's orbitals, plus the change when coupled cluster with singles, doubles and perturbative triples replaces it for 50 electrons on and around 1 H, 6 Al and 6 N, in the same cell and at the same k-point. It keeps about 8 to 11 virtual natural orbitals for each occupied one, with an MP2 correction for more. The rest of the crystal stays in RPA+.", "known_error": "It wasn't checked on this sort of defect, and was no nearer than r²SCAN to other guests' measured barriers. A larger region or more virtual orbitals moved it by up to 0.03 eV in five simple closed-shell hops.", "barrier_eV": 1.89, "each_run_with_its_scf_and_rpa": ["27.1 minutes on 32 vCPUs, with 38 GiB", "24.7 minutes on 32 vCPUs, with 38 GiB"]}], "warnings_in_those_runs": {"correlation_precision": "With these settings, the correlated method runs partly below double precision."}, "structures": {"about": "r²SCAN's places in the smaller cell, in Å, of the atoms near the change, at the minimum and then at the saddle, where like atoms are paired by nearness. The saddle needn't lie beside the minimum, so the arrows needn't show a single hop, and an atom's periodic image may be nearer to the guest than the place that is shown. A star marks CCSD(T)'s region.", "unit_cell_ang": [[3.107, 0.0, 0.0], [-1.553, 2.69, 0.0], [0.0, 0.0, 4.978]], "supercell_ang": [[0.0, 0.0, 9.957], [0.0, 10.762, 0.0], [-9.32, 5.381, 0.0]], "atoms": ["H* 0.00 0.00 0.00 → 0.00 0.00 1.07", "Al* 0.00 -1.65 -0.57 → 0.00 -1.82 -0.56", "Al* -1.43 0.83 -0.57 → -1.57 0.90 -0.56", "Al* 1.43 0.83 -0.57 → 1.57 0.90 -0.56", "Al* 0.00 1.79 1.90 → 0.00 1.67 1.81", "Al* 1.55 -0.89 1.90 → 1.45 -0.84 1.81", "Al* -1.55 -0.89 1.90 → -1.45 -0.84 1.81", "N* 1.58 0.91 1.36 → 1.76 1.01 1.31", "N* -1.58 0.91 1.36 → -1.76 1.01 1.31", "N* 0.00 -1.83 1.36 → 0.00 -2.03 1.31", "N* 0.00 1.89 -1.26 → 0.00 1.78 -1.18", "N* -1.64 -0.94 -1.26 → -1.55 -0.90 -1.18", "N* 1.64 -0.94 -1.26 → 1.55 -0.90 -1.18", "N 0.00 1.80 3.80 → 0.00 1.77 3.75", "N 1.56 -0.90 3.80 → 1.54 -0.89 3.75", "N -1.56 -0.90 3.80 → -1.54 -0.89 3.75"]}, "run_times": ["r²SCAN single point, in the DFT code, 2 runs (97 atoms): 7 s each on 16 vCPUs (AMD EPYC).", "HSE06 single point, in the DFT code, 2 runs (97 atoms): 26 s each on 16 vCPUs (AMD EPYC).", "RPA+ single point on r²SCAN's orbitals, in the DFT code, 2 runs (97 atoms): 413 to 461 s each on 32 vCPUs (AMD EPYC).", "RPA+ single point on HSE06's orbitals, in the DFT code, 2 runs (97 atoms): 552 to 687 s each on 32 vCPUs (AMD EPYC).", "CCSD(T) within RPA+ single point on HSE06's orbitals, in the DFT code, 2 runs (97 atoms): 1,485 to 1,627 s each on 32 vCPUs (AMD EPYC)."]}